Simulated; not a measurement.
{"formula": "CaZrO3", "space_group": "Pnma", "property": "relaxed structure and ground state", "method": {"name": "r²SCAN+D4", "program": "dft", "in_general": "The crystal is relaxed with density functional theory in a plane-wave PAW code, using r²SCAN+D4, with spin. That is r²SCAN, a meta-GGA functional, with the D4 correction for dispersion forces. DFT starts from a learned potential's guess (PET-MAD or PET-OMat) where that lies near the starting structure, and from the starting structure too where the guess goes far. A few collinear magnetic orders are tried wherever a moment survives, and the relaxation keeps the starting symmetry unless such an order lowers it. All this is at 0 K, for perfectly ordered crystals, without zero-point energy, spin–orbit coupling or a Hubbard U. D4 adds an attraction between pairs of atoms, whose strength goes by their elements, their numbers of neighbours and their estimated charges, and a term for triples. For many elements the pairs' strength can change abruptly with the number of neighbours, which put steps of up to 40 meV per atom in the energies of their measured crystals as we scaled the cells. Such steps turned up with Be, Na, Mg, K, Ca, Cr, Mn, Fe, Co, Ni, Rb, Sr, Tc, Ru, Pd, In, Sn, Cs, Ba, Eu, Re, Os, Tl and Pb, though seldom with some of them. Smaller ones, of up to about 7 meV per atom, also turned up with some of the other elements, most often Mo and W."}, "notes": ["The dispersion term of r²SCAN+D4 can change abruptly with an atom's number of neighbours. As we scaled measured crystals' cells, this put steps of up to 25 meV per atom in the energies of some with Ca. We didn't check this crystal or its elements' references for such a step. One could make its cell and energy wrong."], "values": {"volume_Å3_per_atom": 12.82, "density_g_per_cm3": 4.64, "formation_energy_eV_per_atom": -3.64, "band_gap_eV": 4.6, "least_direct_gap_eV": 4.6, "magnetic_order": "none"}, "structure": {"cell": {"a": 5.76, "b": 7.997, "c": 5.568}, "sites": [["Ca", "4c", 0.0517, 0.25, 0.4863], ["Zr", "4a", 0, 0, 0], ["O", "4c", 0.458, 0.25, 0.6083], ["O", "8d", 0.1999, 0.5575, 0.6972]], "relaxed_in": "r²SCAN+D4", "starting_structure": "a measured one from the Crystallography Open Database", "before_relaxation": {"space_group": "Pnma", "cell": {"a": 5.759, "b": 8.007, "c": 5.583}, "sites": [["Ca", "4c", 0.0495, 0.25, 0.4878], ["Zr", "4a", 0, 0, 0], ["O", "4c", 0.4599, 0.25, 0.6044], ["O", "8d", 0.2, 0.5554, 0.6976]]}}, "measured": ["Measured at an unlisted temperature: a = 5.759 Å, b = 8.007 Å and c = 5.583 Å (Levin et al., Journal of Solid State Chemistry 175, 170, 2003; COD 1532747). The relaxed volume is 0.4% smaller. In the measured cell, the relaxed fractional coordinates put every atom within 0.03 Å of its measured place."], "notes_on_the_results": {"notes": ["Relaxed CaZrO₃: space group Pnma, 20 atoms in the primitive cell, 12.82 Å³ per atom, 4.64 g/cm³", "Neighbours: Ca has 8 O at 2.32 to 2.86 Å [1 more O at 3.35 Å]. Zr has 6 O (2 at 2.09 and 4 at 2.10 Å) [ZrO₆ octahedron]. O1 has 2 Zr at 2.10 Å (144° apart) and 2 Ca at 2.32 and 2.44 Å. O2 has 2 Zr at 2.09 and 2.10 Å (146° apart) and 3 Ca (1 at 2.35, 1 at 2.65 and 1 at 2.86 Å). The shortest Ca–Zr distance is 3.27 Å, Ca–Ca 3.90 Å and Zr–Zr 4.00 Å.", "Formation energy: −3.640 eV per atom, from fcc Ca (space group Fm-3m), ω-Zr (space group P6/mmm; r²SCAN+D4 puts this form 13 meV per atom lower than hcp Zr) and O₂ molecules.", "Magnetism: no moments survive from a start with parallel spins.", "Band gap (r²SCAN+D4): 4.60 eV, direct, at Γ."]}, "run_times": {"this_calculation": ["r²SCAN+D4 single point, 2 runs (20 atoms): 11 s (36 k-points, spin-polarised) and 24 s (150 k-points) on 4 vCPUs (AMD EPYC).", "r²SCAN+D4 relaxation (20 atoms, 36 k-points, 5 steps): 17 s on 4 vCPUs (AMD EPYC).", "r²SCAN+D4 single point with band energies (20 atoms, 36 k-points, bands at 72 k-points): 9 s on 16 vCPUs (Intel Xeon).", "r²SCAN+D4 single point with band energies (20 atoms, 36 k-points, bands at 15 k-points): 10 s on 4 vCPUs (AMD EPYC).", "Together these used 6.5 vCPU-minutes."]}}